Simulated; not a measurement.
{"formula": "C3H8ClNO4", "space_group": "P2_1/c", "property": "refractive index and optical absorption", "method": {"name": "r²SCAN+rVV10 by independent particles, moved to HSE06's gap, without excitons, local fields, phonons or spin–orbit coupling", "program": "dft", "known_error": "In our tests on three crystals of molecules or rare-gas atoms the refractive index was 6 to 9% too high, partly because their relaxed cells are denser than the measured ones."}, "notes": ["The onsets rest on HSE06's gap, which is too narrow in such crystals, and leave out excitons, which lower a real edge and so take back much of that error, or reverse it. In our two tests, that gap lay 0.3 and 0.4 eV above the measured edge of absorption.", "The remaining notes are on the crystal's structure and ground state.", "In a crystal of molecules, the gap in r²SCAN+rVV10 was typically 35 to 45% narrower than by G₀W₀ in our tests."], "structure": {"cell": {"a": 8.019, "b": 7.972, "c": 9.528, "beta": 100.31}, "sites": [["C", "4e", 0.0776, 0.227, 0.3168], ["C", "4e", 0.1158, 0.1602, 0.6996], ["C", "4e", 0.1473, 0.1558, 0.1947], ["H", "4e", 0.0532, 0.6992, 0.1784], ["H", "4e", 0.0115, 0.1108, 0.6228], ["H", "4e", 0.0678, 0.0786, 0.1169], ["H", "4e", 0.1622, 0.2335, 0.4187], ["H", "4e", 0.2245, 0.0778, 0.7244], ["H", "4e", 0.334, 0.5251, 0.7513], ["H", "4e", 0.3763, 0.1105, 0.1298], ["H", "4e", 0.3967, 0.1692, 0.2998], ["O", "4e", 0.2233, 0.6363, 0.495], ["O", "4e", 0.3228, 0.5828, 0.0183], ["O", "4e", 0.3541, 0.7434, 0.8154], ["O", "4e", 0.4816, 0.1906, 0.9597], ["N", "4e", 0.3249, 0.099, 0.2205], ["Cl", "4e", 0.3523, 0.7514, 0.4682]], "relaxed_in": "r²SCAN+rVV10", "starting_structure": "a measured one from the Crystallography Open Database"}, "values": {"refractive_index_at_long_wavelengths": 1.58, "electronic_permittivity": 2.49, "refractive_index_at_589_nm": 1.59, "refractive_index_at_589_nm_by_polarisation": {"at 33° from a": 1.57, "at 22° from c": 1.6, "along b": 1.6}, "birefringence_at_long_wavelengths": 0.024, "birefringence_at_589_nm": 0.025, "abbe_number": 77, "onset_of_direct_absorption_at_1_per_μm_eV": 8.6, "onset_above_band_gap_eV": 0.43, "onset_of_direct_absorption_at_10_per_μm_eV": 9.3, "direct_absorption_at_589_nm_per_μm": 0, "efficiency_of_an_ideal_solar_cell_0.5_μm_thick_by_direct_absorption_percent": 0.0}, "ground_state": {"method": "r²SCAN+rVV10", "program": "dft", "energy_above_hull_meV_per_atom": 662, "magnetic_order": "none"}, "notes_on_the_results": {"notes": ["Every transition is moved up by 1.28 eV, which makes the least direct gap 8.24 eV, as in HSE06. The band gap in HSE06 is 8.17 eV, and without phonons nothing is absorbed between the two.", "The transition across r²SCAN+rVV10's least direct gap, at Γ, is weak: its Kane energy 2|p|²/m is 0.02 eV, as a mean over polarisations. The first transition at that point whose mean Kane energy is 1 eV or more lies 1.22 eV higher.", "Direct absorption that is under 1 per μm, but can still matter in a thick piece, begins at the least direct gap of 8.24 eV.", "Some polarisation reaches 1 per μm at 8.57 eV, and at 8.72 eV all of them do, a spread of 0.15 eV. The first polarisation lies at 21° from c and the last at 42° from a, 80° apart.", "Up to 15 eV, the mean ε₂, smoothed by 0.1 eV, has peaks of 3.3 at 10.0 eV, 3.5 at 11.6 eV and 3.5 at 12.2 eV.", "The remaining notes are on the crystal's structure and ground state.", "Its volume ends 9% smaller than in the measured structure from which it began. The calculation leaves out thermal and zero-point expansion."]}, "run_times": {"this_property": ["HSE06 single point with band energies (68 atoms, 12 k-points, bands at 6 k-points): 52 s on 16 vCPUs (Intel Xeon).", "r²SCAN+rVV10 single point with independent-particle optics (68 atoms, 30 k-points, 283 bands, k·p interpolation between the k-points): 1.8 min on 16 vCPUs (Intel Xeon).", "r²SCAN+rVV10 single point with independent-particle optics (68 atoms, 30 k-points, 1 k-point for the optics, 121 empty bands): 41 s on 16 vCPUs (Intel Xeon).", "Together these used 54 vCPU-minutes."]}}